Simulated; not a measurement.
{"formula": "BaSrCdSbP", "space_group": "Cmc2_1", "property": "orbital make-up of the electronic states", "method": {"name": "r²SCAN+rVV10, with Löwdin's projections of the states", "program": "our DFT code", "known_error": "In our tests on 61 crystals, our DFT code and VASP agreed within 0.05 eV on a centre and 1 point on a share nine times in ten, but another choice of orbitals often changes a share by 10 to 60% of itself, and typically moves a centre by 0.1 eV, or by 0.3 for an early metal's d and 0.7 for a metal's p."}, "notes": ["Our DFT code projects the states on free atoms' orbitals, made orthogonal by Löwdin's method, and our own script averages over energy, so counts and shares are approximate.", "A shell's centre is the mean energy of the middle 80% of its filled states, over all its element's atoms, and its marks are the means around their 10% and 90% points. Its count includes its share of the bonds, so a formally empty shell has one too.", "In our tests against measurement (in arXiv:1505.05245 and arXiv:2007.11150), r²SCAN put the d states of Zn and Cd 1.6 to 3.2 eV too high.", "Energies are from the valence-band top, and states are counted down to −17 eV. A shell may have gaps between its marks, so its centre is a mean and needn't be a level. Weight in a distant band can pull a mark far out, and the centre too.", "The shares of the highest filled and the lowest empty state are means over any states that are degenerate with them. Those within 0.3 eV can differ, since a flatter band nearby can outweigh that state.", "The rest of the states lies in shells that aren't named, such as most elements' outer s, or in no orbital, as between the atoms. At the lowest empty state it is so large that the named shells are a poor description. Most metals' empty p shells aren't projected on, so their neighbours' counts and shares take in part of that weight.", "The empty d shells of Ba and Sr are projected on for the shares, and not for the counts.", "The d shells of Ba and Sr are wide enough to take in part of the neighbours' states, so their weight in the filled states can be too high.", "These states are calculated without spin–orbit coupling, which would split Ba 5p and Sb 5p.", "The remaining notes are on the crystal's structure and ground state.", "Without spin–orbit coupling, a narrow gap in r²SCAN+rVV10 of a compound of Sb, Te, Hg or Tl can be too wide as well as too narrow."], "values": {"filled_shells": {"Ba 5p": {"electrons_per_atom": 6.0, "centre_eV": -13.46, "lower_mark_eV": -13.6, "upper_mark_eV": -13.0}, "Cd 4d": {"electrons_per_atom": 10.0, "centre_eV": -8.9, "lower_mark_eV": -9.5, "upper_mark_eV": -8.3}, "Sb 5s": {"electrons_per_atom": 1.8, "centre_eV": -8.57, "lower_mark_eV": -9.4, "upper_mark_eV": -6.7}, "Sb 5p": {"electrons_per_atom": 4.8, "centre_eV": -1.55, "lower_mark_eV": -3.4, "upper_mark_eV": -0.7}, "P 3p": {"electrons_per_atom": 4.8, "centre_eV": -1.81, "lower_mark_eV": -3.9, "upper_mark_eV": -0.9}}, "shares_within_0.3_eV_of_the_valence_band_top_percent": {"Sb 5p": 67, "P 3p": 13, "Ba 5d": 9, "Sr 4d": 7, "Cd 4d": 1, "the rest": 3}, "shares_within_0.3_eV_of_the_conduction_band_bottom_percent": {"Ba 5d": 24, "Sr 4d": 22, "P 3p": 10, "Sb 5p": 5, "Sb 5s": 2, "Cd 4d": 1, "the rest": 35}, "shares_of_the_highest_filled_state_percent": {"Sb 5p": 73, "P 3p": 12, "Ba 5d": 8, "Sr 4d": 4, "Cd 4d": 1, "the rest": 2}, "shares_of_the_lowest_empty_state_percent": {"Sr 4d": 17, "Sb 5s": 8, "Sb 5p": 6, "Ba 5d": 6, "P 3p": 2, "the rest": 60}}, "structure": {"cell": {"a": 4.592, "b": 17.256, "c": 7.998}, "sites": [["Ba", "4a", 0, 0.2209, 0], ["Sr", "4a", 0, 0.034, 0.3765], ["Cd", "4a", 0, 0.4073, 0.2124], ["Sb", "4a", 0, 0.4291, 0.5847], ["P", "4a", 0, 0.1621, 0.6253]], "relaxed_in": "r²SCAN+rVV10", "starting_structure": "a calculated one from the Open Quantum Materials Database"}, "ground_state": {"method": "r²SCAN+rVV10", "program": "our DFT code", "energy_above_hull_meV_per_atom": 6, "magnetic_order": "none"}, "notes_on_the_results": {"notes": ["The highest energy at which Ba 5p holds most of the states is −13.25 eV, and the next band begins 3.00 eV above that."]}, "run_times": {"this_property": ["Our DFT code, r²SCAN+rVV10 single point with density of states, 2 runs (10 atoms, 196 k-points, 1,183-point k-mesh for the density of states): 1.7 to 1.8 min each on 16 vCPUs (Intel Xeon).", "Of these, the runs added for the analysis of the shells (methods run: r²SCAN+rVV10) used 27 vCPU-minutes.", "Of these, the runs added for the analysis of the band edges (methods run: r²SCAN+rVV10) used 28 vCPU-minutes.", "A calculation may also rest on runs that weren't added for it."]}}